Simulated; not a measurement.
{"formula": "RbCl3", "space_group": "Pnma", "property": "relaxed structure and formation energy", "method": {"name": "r²SCAN+rVV10", "program": "dft"}, "notes": ["A learned potential took the relaxation's first steps, and DFT finished it. No distortion of lower symmetry was looked for, except any that an order of spins or orbitals brings, so the crystal may be unstable against one.", "The hull is built from a list of measured and predicted phases of these elements, in the same method. Most of those were relaxed by a learned potential and then loosely by DFT, which in a few left the potential's cell as it was.", "A label such as Cl1 counts that element's sites, in the structure's order.", "The formation energy is relative to bcc Rb and Cl₂ molecules.", "Our list of phases has no other structure of this formula, so none was compared.", "DFT overbinds the Cl₃⁻ ion. In our test of the free ion, Cl⁻ and Cl₂ bind by 1.07 eV in CCSD(T), but by 1.50 in r²SCAN and 1.29 in HSE06. So a crystal that holds it can seem more stable than it is, by about that difference for each ion. In our tests on three salts of Br₃⁻ and I₃⁻, which are measured from the solid halogens, r²SCAN and HSE06 differed by under 0.1 eV, against 0.6 to 0.7 for those of F₃⁻.", "The gap of a halide in r²SCAN+rVV10 is typically 25 to 35% too narrow, by our tests."], "values": {"formation_energy_eV_per_atom": -1.3, "energy_above_hull_meV_per_atom": 0, "cohesive_energy_eV_per_atom": 2.49, "band_gap_eV": 2.9, "gap_is_direct": false, "least_direct_gap_eV": 2.98, "density_g_per_cm3": 2.75, "volume_Å3_per_atom": 29.0, "magnetic_order": "none", "dimensions_of_bonding": 3, "is_polar": false, "nearest_neighbours_Å": {"Cl–Cl": 2.19, "Rb–Cl": 3.2}, "neighbours": {"Rb": "10 Cl at 3.20 to 3.70 Å [2 more Cl at 4.13 to 4.18 Å]", "Cl1": "2 Cl at 2.19 and 2.45 Å (178° apart) and 2 Rb at 3.46 Å", "Cl2": "1 Cl at 2.45 Å and 4 Rb (1 at 3.20, 2 at 3.27 and 1 at 3.29 Å)", "Cl3": "1 Cl at 2.19 Å and 4 Rb (1 at 3.36, 1 at 3.47 and 2 at 3.70 Å)"}, "lowest_mixture_of_other_formulas": [{"formula": "RbCl4", "space_group": "P1", "share_of_atoms": 0.833, "formation_energy_eV_per_atom": -1.057, "structure_is_from": "OQMD"}, {"formula": "RbCl", "space_group": "Pm-3m", "share_of_atoms": 0.167, "formation_energy_eV_per_atom": -2.282, "structure_is_from": "the Materials Project"}], "energy_above_that_mixture_meV_per_atom": -39}, "structure": {"cell": {"a": 9.14, "b": 5.891, "c": 8.618}, "sites": [["Rb", "4c", 0.181, 0.25, 0.044], ["Cl", "4c", 0.1219, 0.25, 0.5628], ["Cl", "4c", 0.3279, 0.25, 0.3804], ["Cl", "4c", 0.4423, 0.25, 0.7692]], "relaxed_in": "r²SCAN+rVV10", "before_relaxation": {"source": "a guess, made by putting other elements into another crystal's structure, and relaxing or resizing it with learned potentials", "space_group": "Pnma", "cell": {"a": 9.387, "b": 5.971, "c": 8.621}, "sites": [["Rb", "4c", 0.1791, 0.25, 0.0477], ["Cl", "4c", 0.1212, 0.25, 0.5667], ["Cl", "4c", 0.3279, 0.25, 0.3868], ["Cl", "4c", 0.4441, 0.25, 0.7706]]}}, "notes_on_the_results": {"notes": ["The RbCl in the mixture lies 5 meV per atom below its usual form, which is in space group Fm-3m (COD 9009736).", "The relaxed crystal is itself among the listed phases, one built by analogy with a form of RbI₃.", "No moments survive from a start with parallel spins.", "The band gap is indirect, from a point near k = (0, 0.38, 0) to the zone-boundary point k = (0, 0, 0.5). The least direct gap lies at a point near k = (0, 0.33, 0). Here k is in the reciprocal axes of the conventional cell."], "on_the_method": {"known_error": "On compounds with a large volume per atom in our tests, it missed measured formation enthalpies by 0.06 eV per atom and volumes by 1.7% on average. Its competing phases and elements may have used any of our builds. Put on one zero, their energies agreed within 0.13 meV per atom in nine of ten, but about one magnetic run in fifty ended in another state."}}, "run_times": {"relaxation_and_ground_state": ["The learned potential PET-MAD, first guess at the structure, which DFT may not use (16 atoms): 9 s on 4 vCPUs (Intel Xeon).", "r²SCAN+rVV10 single point (16 atoms, 24 k-points, spin-polarised): 30 s on 4 vCPUs (Intel Xeon).", "r²SCAN+rVV10 single point (16 atoms, 90 k-points): 10 s on 16 vCPUs (Intel Xeon).", "r²SCAN+rVV10 relaxation (16 atoms, 24 k-points, 7 steps): 7 s on 16 vCPUs (AMD EPYC).", "r²SCAN+rVV10 single point with band energies, 2 runs (16 atoms, 24 k-points): 9 s (bands at 16 k-points) and 21 s (bands at 58 k-points) on 16 vCPUs (Intel Xeon).", "Together these used 15 vCPU-minutes."]}}